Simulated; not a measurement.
{"formula": "Cd0.625Zn0.375GeAs2", "space_group": "I-42d", "property": "random alloy", "of": {"alloy": "Cd1-xZnxGeAs2", "x": 0.375}, "method": {"name": "r²SCAN+rVV10 on a special quasirandom cell of 96 atoms, at 0 K and without the entropy of mixing; the gap is HSE06's without spin–orbit coupling, self-consistent on one k-point, plus what a dense mesh adds in the end members, and with degenerate band edges averaged", "program": "The DFT code, and icet 4.0 for the arrangement", "known_error": "In our tests on 14 alloys of tetrahedral semiconductors, the gap (with spin–orbit coupling, where that was calculated) was on average 0.2 eV narrower than the measured one (mostly at low temperature); outside the nitrides the bowing was on average 0.1 eV off, and usually too small; and six alloys' interaction parameters lay on average 0.03 eV from those fitted to phase diagrams, usually above."}, "notes": ["The distances are means over each shared site's 4 nearest atoms."], "structure": {"cell": {"a": 5.833, "c": 11.244}, "sites": [[{"Cd": 0.625, "Zn": 0.375}, "4a", 0, 0, 0], ["Ge", "4b", 0, 0, 0.5], ["As", "8d", 0.2681, 0.25, 0.125]], "relaxed_in": "r²SCAN+rVV10", "starting_structure": "one between the relaxed CdGeAs2 and ZnGeAs2, both begun in the structure of CdGeAs2, which is a calculated one from the Materials Project"}, "values": {"band_gap_eV": 0.71, "band_gap_with_spin_orbit_eV": null, "gap_type": "direct", "valence_top_at": "Γ", "conduction_bottom_at": "Γ", "bowing_at_this_x_eV": 0.18, "end_members_gaps_in_this_structure_eV": {"CdGeAs2": 0.52, "ZnGeAs2": 1.12}, "mixing_energy_meV_per_atom": 7.6, "interaction_parameter_eV_per_shared_site": 0.13, "formation_energy_eV_per_atom": -0.156, "density_g_per_cm3": 5.51, "volume_Å3_per_atom": 23.91, "volume_above_vegards_law_percent": 0.0, "mean_nearest_neighbour_distances_Å": {"Cd–As": 2.62, "Zn–As": 2.47}}, "ground_state": {"method": "r²SCAN+rVV10", "program": "dft", "energy_above_hull_meV_per_atom": 8}, "notes_on_the_results": {"notes": ["The gap with spin–orbit coupling has no value, since an end member's gap in r²SCAN+rVV10 is too narrow for the coupling's change to be told. Taken as it stands, the coupling's change of −0.06 eV would give 0.65 eV.", "The structure is the supercell's average, in CdGeAs2's symmetry, and the atoms lie up to 0.17 Å from its sites. A learned potential took the relaxation's first steps, and DFT finished it.", "The formation energy is relative to hcp Cd, hcp Zn, diamond Ge and grey As."]}, "run_times": {"this_property": ["r²SCAN+rVV10 single point, 5 runs (8 atoms): from 4 s (75 k-points, light settings) to 9 s (256 k-points) on 4 vCPUs (AMD EPYC), summing to 35 s.", "r²SCAN+rVV10 relaxation (8 atoms, 200 k-points, 5 steps): 9 s on 16 vCPUs (AMD EPYC).", "r²SCAN+rVV10 single point with band energies, 3 runs (8 atoms, 147 k-points): from 8 s (bands at 3 k-points) to 13 s (bands at 70 k-points) on 4 vCPUs (AMD EPYC), summing to 30 s.", "The learned potential PET-MAD, first guess at the structure, which DFT may not use (8 atoms): 18 s on 4 vCPUs (AMD EPYC).", "r²SCAN+rVV10 single point, 7 runs (8 atoms): from 10 s (75 k-points, spin-polarised) to 14 s (96 k-points) on 4 vCPUs (AMD EPYC), summing to 82 s.", "r²SCAN+rVV10 relaxation, 3 runs (8 atoms): from 9 s (75 k-points, 2 steps) to 12 s (5×5×5 k-mesh, 5 steps) on 4 vCPUs (AMD EPYC), summing to 31 s.", "r²SCAN+rVV10 relaxation (96 atoms, 2×2×2 k-mesh, 4 steps): 2.1 min on 16 vCPUs (AMD EPYC).", "r²SCAN+rVV10 single point with band energies, 4 runs (8 atoms): from 8 s (12 k-points, bands at 4 k-points) to 16 s (147 k-points, bands at 70 k-points) on 4 vCPUs (AMD EPYC), summing to 43 s.", "r²SCAN+rVV10 single point with band energies (96 atoms, 1 k-point, bands at 1 k-point): 32 s on 16 vCPUs (AMD EPYC).", "The learned potential PET-MAD, relaxations of the shaken end members, with the choice of their supercell (96 atoms): 1.9 min on 4 vCPUs (AMD EPYC).", "HSE06 single point with band energies, 4 runs (8 atoms, bands at 4 k-points): from 20 s (12 k-points) to 31 s (75 k-points) on 16 vCPUs (AMD EPYC), summing to 94 s.", "icet and the learned potential PET-MAD, search for a special quasirandom structure, and its relaxation to start DFT from (96 atoms): 92 s on 4 vCPUs (AMD EPYC).", "r²SCAN+rVV10+SOC single point with band energies, 2 runs (8 atoms, 12 k-points, bands at 4 k-points): 19 to 23 s each on 4 vCPUs (AMD EPYC).", "HSE06 single point with unfolded bands (96 atoms, 1 k-point, bands at 1 k-point): 24 min on 32 vCPUs (AMD EPYC).", "Together these used 15 vCPU-hours.", "Its runs, timed or not, include those on its pure end members."]}}